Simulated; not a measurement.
{"formula": "Sr8Bi5Se", "space_group": "I-4", "property": "Bader charges", "method": {"name": "r²SCAN+rVV10, with Bader's analysis of the density", "program": "our DFT code", "known_error": "In our tests on over 100 crystals, our DFT code's and VASP's mean charges of an element differed by 0.01 e in the median, and by about 0.3 e at most, in perchlorates, where our DFT code's match a calculation with all the electrons."}, "notes": ["A Bader charge is not an oxidation state: in a salt it's usually smaller, and in an alloy it also counts how the atoms share the space.", "Our own script averages the atoms' charges, and gives any maximum of the density on a bond between two like atoms of a non-metal or metalloid to those atoms.", "Electrons between the atoms, as in an electride, count as an atom's unless the density has a maximum there.", "The values leave out spin–orbit coupling."], "caution": "The crystal's structure or ground state is in some doubt; see the notes after the results.", "values": {"mean_charges_e": {"Sr": 1.37, "Bi": -1.88, "Se": -1.57}, "mean_basin_volumes_Å3": {"Sr": 21.9, "Bi": 56.1, "Se": 44.9}}, "structure": {"cell": {"a": 9.967, "c": 10.075}, "sites": [["Sr", "8g", 0.0674, 0.1875, 0.2994], ["Sr", "8g", 0.0755, 0.3232, 0.9442], ["Bi", "2a", 0, 0, 0], ["Bi", "8g", 0.1261, 0.2511, 0.6221], ["Se", "2c", 0, 0.5, 0.25]], "relaxed_in": "r²SCAN+rVV10", "starting_structure": "a calculated one from the Alexandria database"}, "ground_state": {"method": "r²SCAN+rVV10", "program": "our DFT code", "energy_above_hull_meV_per_atom": 24, "magnetic_order": "none"}, "notes_on_the_results": {"notes": ["The remaining notes are on the crystal's structure and ground state.", "The ground state's Fermi level lies about 0.4 eV below a gap of about 1.2 eV, with 1 hole between them for every 14 atoms.", "Spin–orbit coupling takes the ground state's density of states at the Fermi level from 0.51 to 0.33 per eV per atom. So large a change may come from a sharp peak, and is then unreliable."]}, "run_times": {"this_property": ["Our DFT code, r²SCAN+rVV10 single point with Bader charges (14 atoms, 192 k-points): 31 s on 16 vCPUs (AMD EPYC)."]}}